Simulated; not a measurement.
{"formula": "CuGa5S8", "space_group": "C2", "property": "spin–orbit splittings at the band edges", "method": {"name": "r²SCAN with spin–orbit coupling", "program": "dft", "known_error": "In our tests on 11 semiconductors with no atom heavier than tellurium, r²SCAN's split-off energies were typically 5% under the measured ones (in Carrier and Wei, arXiv:cond-mat/0403409), while its gaps are usually too narrow, and its spin splittings have had only one test against measurement (Sakano et al., arXiv:1205.3005)."}, "notes": ["The bands, and so the gap, were made self-consistent with spin–orbit coupling, with no atom moved.", "The remaining notes are on the crystal's structure and ground state.", "r²SCAN puts Cu's and Ag's filled d levels too high, so such a compound's gap is typically 0.6 to 1.1 eV too narrow, and can close."], "caution": "Some of these results are doubtful; see the notes after them.", "values": {"r²SCAN_gap_without_the_coupling_eV": 1.23, "r²SCAN_gap_with_the_coupling_eV": 1.22, "valence_top_at": "Γ", "conduction_bottom_at": "Γ", "valence_spin_splitting_meV": 0, "valence_spin_splitting_coefficient_α_eV_Å": 0.05, "conduction_spin_splitting_meV": 0, "conduction_spin_splitting_coefficient_α_eV_Å": "under 0.05"}, "measured": ["Measured on CuGa5S8 (amorphous): band gap 2.0 eV (film, spray pyrolysis).", "Measured on CuGa5S8 (amorphous): band gap 2.0 eV (film, spray-pyrolysed)."], "structure": {"cell": {"a": 7.456, "b": 10.42, "c": 7.452, "beta": 90.22}, "sites": [["Cu", "2a", 0, 0, 0], ["Ga", "2a", 0, 0.5124, 0], ["Ga", "2b", 0, 0.5002, 0.5], ["Ga", "2b", 0, 0.9876, 0.5], ["Ga", "4c", 0.2368, 0.7505, 0.2433], ["S", "4c", 0.0011, 0.3717, 0.2482], ["S", "4c", 0.012, 0.8708, 0.7521], ["S", "4c", 0.2472, 0.1271, 0.4948], ["S", "4c", 0.2471, 0.1297, 0.006]], "relaxed_in": "r²SCAN", "starting_structure": "a guess, made by putting other elements into another crystal's structure, and relaxing or resizing it with learned potentials"}, "ground_state": {"method": "r²SCAN", "program": "dft", "energy_above_hull_meV_per_atom": 0, "magnetic_order": "none"}, "notes_on_the_results": {"notes": ["r²SCAN's gap with the coupling, 1.22 eV, is well under HSE06's with spin–orbit coupling, 2.08, which can make the spin splittings many times too large.", "Without the coupling, the valence edge at Γ has three levels within 118 meV. With it, the second pair of levels there lies 86 meV lower than the first, and the third 129 meV lower. The closest fit to one threefold level has a split-off energy of 44 meV. That doesn't count as a value, since unrelated levels can fit so small an energy by chance.", "Without the coupling, the conduction edge isn't a threefold level that lies clear of the other bands, so it gets no split-off energy.", "Spins at the valence edge: the band's two branches lie within 1 meV of each other. Near Γ they part by 2αk, with a linear coefficient α of 0.05 eV Å roughly along [3 0 −1] and under 0.05 across it. The spins point towards the point or away from it, in a radial pattern, one way where k lies along [3 0 1] and the other way where it lies across that. Their component along any one axis makes up at most 62% of their squared length, with each direction of k weighted by its splitting squared. Rashba's pattern makes up 13% of the spins' squared length, with the same weights.", "Spins at the conduction edge: the band's two branches lie within 1 meV of each other. Near Γ they have no splitting that is linear in k, or one with a coefficient under 0.05 eV Å."]}, "run_times": {"this_property": ["r²SCAN+SOC single point with band energies (14 atoms, 36 k-points, with a search for the band edges over many further k-points): 66 s on 16 vCPUs (AMD EPYC)."]}}